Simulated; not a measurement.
{"formula": "TlSbO2", "space_group": "C2/c", "property": "Mössbauer parameters", "of": {"nucleus": "121Sb"}, "method": {"name": "r²SCAN+rVV10", "program": "dft", "known_error": "In our tests its isomer shifts missed 16 measured ones by 0.5 mm/s on average, and its quadrupole couplings missed 83 measured ones of various elements, three of them Sb's, by 10% in the median."}, "notes": ["The parameters are for atoms at rest. Velocities are for the γ ray of 37.13 keV. The coupling is eQVzz, for the ground level's tabulated quadrupole moment Q of −543 mb (Stone, IAEA, INDC(NDS)-0833, 2021).", "The isomer shift is against InSb, from the density at the nucleus by a straight line that is fitted to the measured shifts of 16 sites. In our tests that line put InSb itself at +0.47 mm/s, and not at zero. How well it ranks similar crystals hasn't been tested.", "Spin–orbit coupling is left out, which can move the gradients at and beside Tl and Sb. In our tests it moved some heavy elements' by next to nothing, and Bi's in Bi₂Se₃ by over half.", "The remaining notes are on the crystal's structure and ground state.", "The gap in r²SCAN+rVV10 is typically 20 to 30% too narrow, by our tests."], "structure": {"cell": {"a": 7.326, "b": 10.269, "c": 5.414, "beta": 128.6}, "sites": [["Tl", "4e", 0, 0.1462, 0.25], ["Sb", "4e", 0, 0.5888, 0.25], ["O", "8f", 0.2154, 0.4796, 0.2247]], "relaxed_in": "r²SCAN+rVV10", "starting_structure": "a calculated one, made by putting other elements into a structure from the Materials Project or the Crystallography Open Database and relaxing it with the learned potential PET-OMat"}, "values": {"sites": {"Sb": {"isomer_shift_mm_per_s": -1.51, "quadrupole_coupling_mm_per_s": 14.67, "Vzz_1e21_V_per_m2": -33.5, "asymmetry": 0.4, "Vzz_axis": "along b"}}}, "ground_state": {"method": "r²SCAN+rVV10", "program": "dft", "energy_above_hull_meV_per_atom": 10, "magnetic_order": "none"}, "notes_on_the_results": {"notes": ["By Löwdin's projections, Sb's valence shell holds 1.56 s and 2.02 p electrons, of which the p orbital along the axis of Vzz holds 0.93 electrons, and the two across it 0.55 each on average. These counts move charge from anions to cations, so they compare only between sites with like neighbours, and to about 0.03 electron. In our tests such counts followed large changes of a gradient, but not always those of about 10%. In a few test crystals an s electron was worth about −19 mm/s of shift, and a p electron +1.", "The remaining notes are on the crystal's structure and ground state.", "The crystal lies 10 meV per atom above another structure of this formula, one from our own calculations in space group Pbcm."]}, "run_times": {"this_property": ["r²SCAN+rVV10 single point with electric field gradients (8 atoms, 245 k-points): 24 s on 4 vCPUs (Intel Xeon).", "r²SCAN+rVV10 single point (8 atoms, 245 k-points): 29 s on 4 vCPUs (Intel Xeon).", "Together these used 3.5 vCPU-minutes."]}}